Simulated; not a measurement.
{"material": "amorphous Si₈₅Mg₁₅ oxynitride with 79% N", "family": "silicate glasses and oxynitrides", "design": {"base": "Si", "second": "Mg", "second_percent": 15, "third": null, "third_percent": 0, "fourth": null, "fourth_percent": 0, "nitrogen": 79}, "nominal_atomic_percent": {"Mg": 6.45, "N": 45.04, "O": 11.97, "Si": 36.54}, "method": "One cell of this glass, which learned potentials quenched from the melt and DFT then relaxed. One cell's values scatter about the glass's. Springs kept the hot anions from pairing. So fast a quench leaves more disorder than a real glass has, and the composition may really crystallise or unmix. VASP then calculated the cells in r²SCAN+rVV10 at one k-point, without spin. A cell counts as relaxed if no force is over 0.15 eV/Å. A learned potential proposes how the ions follow a strain or a field, and directions in which it slides are pinned. That can leave one cell's modulus a fifth too high. The moduli are Voigt's averages, an upper bound. Neighbours are counted within 1.32 times the cation's usual distance to its three nearest anions, and their means are over the cations. The mean bond length averages each kind of bond's median. The formation energy is from the elements' crystals and molecules, whose runs had their own cutoff and k-meshes, with no correction. The electrons' responses are plain r²SCAN's. The spectrum is of independent electrons on a finer mesh, with the empty bands raised by HSE06's shift. Tauc's line is fitted where α is 30,000 to 200,000 per cm, and no gap is given where it ends well below the cells' lowest transitions. The index is at 633 nm, from ε∞ in a finite field, with that spectrum's dispersion.", "check_against_measurements": {"summary": "Against measurements on dense films and bulk glasses of oxides and oxynitrides, this method's mean error, and its root-mean-square error in a change, were: density 1% low and 5% (45 cases); Young's modulus 18% low and 21% (29 cases); index 1% high and 3% (34 cases); dielectric constant κ 3% low and 37% (76 cases); Tauc gap 13% low and 23% (31 cases, and 1 with no value). Over amorphous materials of all sorts, they were 1% high and 2% for 50 bond lengths, and 1% high and 13% for 53 coordination numbers. No formation energy or thermal conductivity was compared.", "properties": {"density": {"bar": "met", "least_change_taken_as_resolved": "12%"}, "Young's modulus": {"bar": "missed, with an error in a change of 21% (23% among films), against a bar of 11% and 64% for predicting no change", "least_change_taken_as_resolved": "26%"}, "refractive index": {"bar": "missed, with an error in a change of 4.1% among films, against a bar of 3.5% and 19% for predicting no change", "least_change_taken_as_resolved": "7%"}, "dielectric constant κ": {"bar": "missed, with an error in a change of 37% (45% among films), against a bar of 15% and 90% for predicting no change", "least_change_taken_as_resolved": "45%"}, "Tauc gap": {"bar": "missed, with an error in a change of 23%, against a bar of 9% and 39% for predicting no change", "least_change_taken_as_resolved": "26%"}, "mean bond length": {"bar": "missed, with an error in a change of 2.7% among films, against a bar of 2% and 22% for predicting no change", "least_change_taken_as_resolved": "4%"}, "mean coordination number": {"bar": "missed, with an error in a change of 13% (15% among films), against a bar of 10% and 69% for predicting no change", "least_change_taken_as_resolved": "17%"}}}, "atoms_in_the_cell": {"Mg": 7, "N": 46, "O": 12, "Si": 37}, "density_g_per_cm3": 2.881, "youngs_modulus_gpa": 200.594, "mean_coordination": 4.068, "mean_bond_length_angstrom": 1.791, "formation_energy_ev_per_atom": -1.456, "static_dielectric_constant": 8.476, "refractive_index": 1.924, "tauc_gap_ev": 4.329, "bulk_modulus_gpa": 135.913, "shear_modulus_gpa": 79.981, "electronic_dielectric_constant": 3.599, "hse06_gap_between_levels_at_gamma_ev": 3.391, "failures": [], "structure_from_the_learned_potential": {"cubic_cell_side_angstrom": 10.574, "positions_angstrom": {"Mg": [[9.844, 5.766, 5.688], [3.839, 2.965, 4.44], [7.089, 7.866, 0.839], [10.155, 4.598, 8.654], [10.365, 6.18, 1.135], [7.819, 2.35, 7.83], [8.322, 0.99, 5.316]], "N": [[1.534, 7.166, 8.311], [7.491, 8.419, 7.525], [3.477, 3.458, 6.295], [8.252, 3.896, 9.47], [3.234, 4.854, 3.783], [5.39, 10.027, 3.264], [0.167, 4.17, 4.41], [5.378, 5.747, 5.548], [6.718, 4.694, 3.33], [9.676, 7.545, 4.547], [7.785, 5.74, 5.934], [2.261, 0.979, 2.22], [6.988, 10.473, 1.429], [2.693, 8.669, 1.619], [5.171, 10.183, 8.302], [1.09, 1.338, 5.235], [8.938, 1.568, 0.351], [2.558, 6.06, 6.099], [0.29, 10.236, 0.776], [9.509, 6.472, 7.862], [7.787, 0.29, 7.294], [0.782, 3.985, 7.05], [0.955, 5.182, 10.208], [4.129, 7.506, 3.997], [1.408, 6.914, 3.379], [8.452, 9.606, 9.934], [10.373, 1.865, 2.69], [1.417, 8.719, 5.797], [4.35, 2.204, 8.624], [8.981, 8.064, 1.783], [3.153, 3.228, 0.399], [6.877, 3.269, 1.243], [8.301, 9.922, 3.947], [4.663, 2.386, 2.732], [3.087, 4.797, 8.603], [9.134, 4.35, 1.674], [5.052, 1.493, 5.672], [1.122, 4.333, 2.12], [6.683, 5.926, 8.241], [5.214, 8.538, 0.721], [6.267, 3.405, 7.106], [6.945, 7.47, 3.715], [5.64, 9.37, 5.625], [0.863, 9.752, 3.397], [4.471, 0.698, 0.489], [7.272, 1.81, 3.664]], "O": [[10.374, 7.748, 10.221], [7.174, 5.863, 0.517], [3.669, 8.248, 7.238], [10.154, 9.14, 7.987], [3.033, 9.247, 9.62], [6.738, 1.257, 9.633], [0.643, 2.53, 0.157], [5.395, 4.367, 9.919], [3.188, 10.353, 4.765], [9.314, 2.446, 6.231], [3.261, 6.744, 10.446], [2.512, 0.02, 7.389]], "Si": [[1.56, 3.845, 0.537], [3.826, 5.928, 4.931], [1.623, 5.09, 3.556], [7.745, 0.432, 0.039], [5.12, 0.944, 9.432], [3.591, 9.592, 8.131], [6.338, 5.003, 6.796], [6.765, 5.923, 4.523], [10.284, 3.595, 2.794], [1.626, 9.968, 1.852], [7.905, 6.792, 7.404], [1.974, 10.43, 5.86], [5.615, 8.464, 4.168], [1.003, 0.953, 3.553], [8.592, 9.595, 8.144], [4.779, 2.583, 6.91], [4.005, 3.645, 9.513], [6.276, 2.875, 2.828], [10.513, 7.635, 8.546], [3.649, 8.279, 0.203], [2.852, 7.679, 2.969], [3.648, 1.909, 1.483], [0.579, 8.277, 4.336], [2.436, 4.494, 7.019], [10.476, 1.34, 0.992], [4.78, 0.126, 4.882], [8.357, 3.146, 0.422], [9.662, 8.984, 0.501], [2.218, 6.012, 9.411], [2.258, 7.559, 6.804], [6.412, 9.728, 7.11], [6.854, 4.949, 9.603], [7.213, 0.253, 3.091], [7.424, 4.793, 1.816], [0.236, 2.93, 5.839], [5.319, 10.072, 1.438], [8.556, 8.304, 3.525]]}}, "structure_relaxed_by_dft": {"cubic_cell_side_angstrom": 10.564, "positions_angstrom": {"Mg": [[9.846, 5.752, 5.703], [3.833, 2.959, 4.427], [7.087, 7.865, 0.831], [10.147, 4.592, 8.651], [10.333, 6.169, 1.117], [7.819, 2.362, 7.831], [8.285, 1.003, 5.324]], "N": [[1.537, 7.158, 8.307], [7.501, 8.416, 7.506], [3.475, 3.463, 6.279], [8.249, 3.906, 9.452], [3.233, 4.846, 3.769], [5.388, 10.02, 3.267], [0.163, 4.155, 4.405], [5.375, 5.739, 5.542], [6.702, 4.693, 3.319], [9.664, 7.519, 4.548], [7.782, 5.729, 5.928], [2.257, 0.976, 2.218], [6.986, 10.475, 1.435], [2.693, 8.649, 1.614], [5.168, 10.174, 8.298], [1.067, 1.333, 5.238], [8.937, 1.567, 0.327], [2.546, 6.051, 6.089], [0.296, 10.217, 0.766], [9.51, 6.461, 7.85], [7.783, 0.296, 7.291], [0.779, 3.98, 7.047], [0.952, 5.179, 10.199], [4.126, 7.49, 3.996], [1.403, 6.899, 3.367], [8.44, 9.589, 9.929], [10.357, 1.863, 2.676], [1.413, 8.708, 5.793], [4.338, 2.208, 8.613], [8.978, 8.046, 1.788], [3.155, 3.232, 0.402], [6.875, 3.265, 1.235], [8.3, 9.912, 3.953], [4.662, 2.377, 2.73], [3.085, 4.795, 8.591], [9.123, 4.357, 1.667], [5.061, 1.501, 5.658], [1.119, 4.311, 2.117], [6.678, 5.937, 8.232], [5.216, 8.537, 0.724], [6.255, 3.407, 7.111], [6.938, 7.465, 3.719], [5.632, 9.364, 5.627], [0.866, 9.736, 3.393], [4.468, 0.703, 0.49], [7.273, 1.815, 3.663]], "O": [[10.352, 7.721, 10.213], [7.162, 5.869, 0.516], [3.67, 8.237, 7.225], [10.152, 9.139, 7.988], [3.034, 9.233, 9.611], [6.726, 1.258, 9.624], [0.647, 2.528, 0.154], [5.392, 4.365, 9.912], [3.177, 10.358, 4.771], [9.286, 2.458, 6.231], [3.268, 6.728, 10.444], [2.505, 0.018, 7.387]], "Si": [[1.563, 3.844, 0.534], [3.823, 5.916, 4.925], [1.617, 5.084, 3.546], [7.739, 0.432, 0.037], [5.107, 0.948, 9.422], [3.589, 9.581, 8.122], [6.336, 5.002, 6.791], [6.763, 5.915, 4.516], [10.265, 3.584, 2.789], [1.631, 9.95, 1.848], [7.908, 6.788, 7.392], [1.956, 10.418, 5.859], [5.605, 8.452, 4.175], [0.986, 0.949, 3.55], [8.589, 9.593, 8.139], [4.771, 2.583, 6.901], [3.999, 3.646, 9.504], [6.273, 2.869, 2.82], [10.508, 7.627, 8.537], [3.655, 8.266, 0.206], [2.857, 7.641, 2.949], [3.641, 1.908, 1.482], [0.578, 8.26, 4.328], [2.429, 4.491, 7.01], [10.471, 1.334, 0.981], [4.77, 0.126, 4.883], [8.352, 3.142, 0.407], [9.655, 8.968, 0.505], [2.22, 6.008, 9.407], [2.255, 7.55, 6.798], [6.407, 9.719, 7.109], [6.845, 4.952, 9.583], [7.207, 0.253, 3.1], [7.412, 4.792, 1.808], [0.224, 2.931, 5.834], [5.318, 10.069, 1.44], [8.549, 8.292, 3.53]]}}, "run_times": ["melt and quench on the learned potential PET-MAD-S 1.6 (with VASP's single points, to correct its pressure), 6 runs (98 to 102 atoms): 6,856 to 10,928 s each on 4 vCPUs (AMD EPYC).", "r²SCAN+rVV10 relaxation in VASP, 6 runs (98 to 102 atoms): 195 to 355 s each on 16 vCPUs (AMD EPYC, Intel Xeon).", "r²SCAN response to a field in VASP, 4 runs (98 to 102 atoms): 616 to 1,294 s each on 16 vCPUs (AMD EPYC).", "r²SCAN+rVV10 force constants in VASP, 4 runs (98 to 102 atoms): 480 to 744 s each on 16 vCPUs (AMD EPYC).", "r²SCAN+rVV10 elastic constants in VASP, 6 runs (98 to 102 atoms): 547 to 704 s each on 16 vCPUs (AMD EPYC, Intel Xeon).", "HSE06 levels in VASP, 4 runs (98 to 102 atoms): 75 to 144 s each on 16 vCPUs (AMD EPYC, Intel Xeon).", "r²SCAN optical spectrum in VASP, 4 runs (98 to 102 atoms): 301 to 722 s each on 16 vCPUs (AMD EPYC, Intel Xeon)."]}